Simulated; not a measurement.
{"formula": "TlNpCl5", "space_group": "C2/c", "property": "band gap", "method": {"name": "HSE06, without phonons or spin–orbit coupling", "program": "dft", "known_error": "We have no test on such magnets, and in our tests on four magnetic dioxides of actinides HSE06 missed the measured gap by 0.3 eV on average."}, "notes": ["Spin–orbit coupling, which is left out, splits a partly filled f shell, and may change this gap markedly.", "Coordinates of k are in the reciprocal axes of the conventional cell.", "The remaining notes are on the crystal's structure and ground state.", "A partly filled 5f shell has several states in r²SCAN, and a calculation can end in one that is up to 0.1 eV per atom above the lowest, with another gap and another ranking of the magnetic orders.", "The ground state's moments on neptunium are the spins alone, without the orbital moments that spin–orbit coupling brings. The real moments on neptunium, and their order, may be quite different, or they may vanish.", "r²SCAN puts the filled 5f levels of neptunium too high and the empty ones too low, so the real gap may be much wider than r²SCAN's, as it was by 1.5 to 2 eV in our tests of three dioxides.", "r²SCAN+rVV10 can choose the wrong magnetic order, or give one to a crystal that really has none."], "caution": "The crystal's structure or ground state is in some doubt; see the notes after the results.", "structure": {"cell": {"a": 11.504, "b": 7.261, "c": 10.915, "beta": 114.29}, "sites": [["Tl", "4e", 0, 0.5005, 0.25], ["Np", "4a", 0, 0, 0], ["Cl", "4e", 0, 0.0411, 0.25], ["Cl", "8f", 0.1175, 0.3106, 1.0378], ["Cl", "8f", 0.2067, 0.1755, 0.6216]], "relaxed_in": "r²SCAN+rVV10", "starting_structure": "a calculated one from the Alexandria database"}, "values": {"band_gap_eV": 3.09, "gap_type": "indirect", "valence_top_at": "Γ", "conduction_bottom_at": "zone-boundary point k = (1, 0, −0.5)", "least_direct_gap_eV": 3.16, "least_direct_gap_at": "Γ", "band_gap_with_spin_orbit_eV": null}, "ground_state": {"method": "r²SCAN+rVV10", "program": "dft", "energy_above_hull_meV_per_atom": 44, "band_gap_eV": 1.49, "band_gap_with_spin_orbit_eV": 1.43, "magnetic_order": "antiferromagnetic"}, "notes_on_the_results": {"notes": ["HSE06 with spin–orbit coupling isn't set up here for magnets. The change that the coupling makes in r²SCAN+rVV10 would leave a gap of 3.03 eV, but what it does to this partly filled shell there needn't hold in HSE06.", "The remaining notes are on the crystal's structure and ground state.", "The crystal's relaxation moved far from the starting structure."]}, "run_times": {"this_property": ["HSE06 single point with band energies, 2 runs (14 atoms, 18 k-points, spin-polarised): 6.5 min (bands at 4 k-points) and 8.6 min (bands at 6 k-points) on 16 vCPUs (AMD EPYC).", "PBEsol+U single point, with its SCF unconverged (14 atoms, 9 k-points, spin-polarised): 48 s on 4 vCPUs (Intel Xeon).", "PBEsol+U single point, 2 runs (14 atoms, 9 k-points, spin-polarised): 15 s to 2.2 min each on 4 vCPUs (Intel Xeon).", "PBEsol+U search for the lowest filling of the orbitals (14 atoms, 9 k-points, spin-polarised, light settings): 1.9 min on 4 vCPUs (AMD EPYC).", "Together these used 4.4 vCPU-hours."]}}